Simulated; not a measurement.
{"formula": "Li6Gd(BO3)3", "space_group": "P2_1/c", "property": "refractive index and optical absorption", "method": {"name": "r²SCAN by independent particles, moved to HSE06's gap, without excitons, local fields, phonons or spin–orbit coupling", "program": "dft", "known_error": "We have no test on magnets, and in our tests on 54 other crystals with direct gaps over 1.2 eV, it missed the refractive index measured below the gap by 3% on average."}, "notes": ["In a magnet one shift for all transitions is crude, and those within an ion's own shell, which colour many such crystals, are missing. r²SCAN misplaces the f levels of Gd, so the transitions from or to them are unreliable.", "The onsets share the error of HSE06's gap. In our tests on 19 crystals other than halides to which it gave over 6 eV, HSE06 missed the measured gap, mostly an edge of absorption, by 0.65 eV on average, and was usually too narrow.", "The remaining notes are on the crystal's structure and ground state.", "The gap in r²SCAN is typically 20 to 30% too narrow, by our tests.", "r²SCAN can choose the wrong magnetic order, or give one to a crystal that really has none."], "caution": "The crystal's structure or ground state is in some doubt; see the notes after the results.", "values": {"refractive_index_at_long_wavelengths": 1.61, "electronic_permittivity": 2.6, "refractive_index_at_589_nm": 1.63, "refractive_index_at_589_nm_by_polarisation": {"at 23° from c": 1.59, "along b": 1.64, "at 38° from a": 1.64}, "birefringence_at_long_wavelengths": 0.053, "birefringence_at_589_nm": 0.054, "abbe_number": 70, "onset_of_direct_absorption_at_1_per_μm_eV": 6.67, "onset_above_band_gap_eV": 0.22, "onset_of_direct_absorption_at_10_per_μm_eV": 8.28, "direct_absorption_at_589_nm_per_μm": 0, "efficiency_of_an_ideal_solar_cell_0.5_μm_thick_by_direct_absorption_percent": 0.0}, "structure": {"cell": {"a": 7.207, "b": 16.4, "c": 6.672, "beta": 105.39}, "sites": [["Li", "4e", 0.0588, 0.2042, 0.0479], ["Li", "4e", 0.0463, 0.5298, 0.1704], ["Li", "4e", 0.1933, 0.0346, 0.0556], ["Li", "4e", 0.2141, 0.7056, 0.8664], ["Li", "4e", 0.362, 0.5518, 0.9193], ["Li", "4e", 0.4288, 0.5031, 0.3243], ["Gd", "4e", 0.4194, 0.1898, 0.8477], ["B", "4e", 0.058, 0.1142, 0.6882], ["B", "4e", 0.2121, 0.6199, 0.4981], ["B", "4e", 0.4158, 0.1344, 0.3382], ["O", "4e", 0.0351, 0.5874, 0.4126], ["O", "4e", 0.0738, 0.1971, 0.726], ["O", "4e", 0.1072, 0.5772, 0.9245], ["O", "4e", 0.221, 0.0676, 0.7707], ["O", "4e", 0.2368, 0.7015, 0.5544], ["O", "4e", 0.3472, 0.1839, 0.1667], ["O", "4e", 0.3777, 0.5729, 0.538], ["O", "4e", 0.4135, 0.0521, 0.3236], ["O", "4e", 0.5035, 0.6728, 0.9733]], "relaxed_in": "r²SCAN", "starting_structure": "a measured one from the Crystallography Open Database"}, "ground_state": {"method": "r²SCAN", "program": "dft", "energy_above_hull_meV_per_atom": 6, "magnetic_order": "antiferromagnetic", "kind_of_order_is_decided_in_this_method": false}, "notes_on_the_results": {"notes": ["Every transition is moved up by 1.65 eV, which makes the least direct gap 6.45 eV, as in HSE06. That is also its band gap.", "The transition across r²SCAN's least direct gap, at Γ, is forbidden or nearly so: its Kane energy 2|p|²/m is under 0.01 eV. The first transition at that point whose mean Kane energy is 1 eV or more lies 1.36 eV higher.", "Some polarisation reaches 1 per μm at 6.58 eV, and at 6.86 eV all of them do, a spread of 0.28 eV. The first polarisation lies along c and the last at 48° from c, 48° apart. In between, the strongest absorption falls back to 1.1 per μm, at 6.82 eV.", "Up to 13 eV, the mean ε₂, smoothed by 0.1 eV, has a peak of 4.1 at 11.1 eV.", "The remaining notes are on the crystal's structure and ground state.", "The magnetic order is undecided, since the lowest states are too close to rank with confidence.", "The gap depends on the order: in r²SCAN and on the same k-points, another state, with a net moment of 3.5 μB per formula unit, has a gap that is 0.06 eV narrower."]}, "run_times": {"this_property": ["HSE06 single point with band energies (76 atoms, 10 k-points, bands at 6 k-points, spin-polarised): 98 s on 32 vCPUs (AMD EPYC).", "r²SCAN single point with independent-particle optics (76 atoms, 60 k-points, 30-point k-mesh for the optics, 430 bands, k·p interpolation between the k-points, spin-polarised): 5.6 min on 16 vCPUs (AMD EPYC).", "r²SCAN single point with independent-particle optics (76 atoms, 60 k-points, 1 k-point for the optics, 172 empty bands, spin-polarised): 9.0 min on 16 vCPUs (AMD EPYC).", "Together these used 4.8 vCPU-hours."]}}